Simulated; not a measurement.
{"formula": "CsFeMo2O8", "space_group": "P-3", "property": "effective masses", "method": {"name": "r²SCAN+U without spin–orbit coupling or phonons, as the bare bands' conductivity masses, averaged over each edge's carriers at 300 K", "program": "The DFT code and BoltzTraP2 26.3.1"}, "notes": ["A carrier's mass is the harmonic mean over directions.", "The distance to the next band is the least at one k-point, among the states within 0.1 eV of the edge.", "The masses are averaged over magnetic domains.", "The moments are held in their order, which a real crystal may have lost at 300 K. Another order, even of nearly the same energy, can halve or double a heavy mass.", "Values are capped at 50 mₑ. A heavier mass is only rough, and the interpolation's noise can make it far too light.", "These masses can depend strongly on the U, and with the same U two codes differed by a quarter in one of our tests. Real carriers in such a crystal may hop as small polarons, which are left out.", "The remaining notes are on the crystal's structure and ground state.", "In our tests on oxides, the gap in r²SCAN with a U missed measured ones by 0.5 eV on average, and was about as often too wide as too narrow.", "r²SCAN+U can choose the wrong magnetic order, or give one to a crystal that really has none."], "caution": "Some of these results are doubtful; see the notes after them.", "structure": {"cell": {"a": 5.567, "c": 8.219}, "sites": [["Cs", "1a", 0, 0, 0], ["Fe", "1b", 0, 0, 0.5], ["Mo", "2d", "1/3", "2/3", 0.2928], ["O", "2d", "1/3", "2/3", 0.083], ["O", "6g", 0.0882, 0.3248, 0.3577]], "relaxed_in": "r²SCAN+U (U = 2.5 eV on Fe and 2.7 eV on Mo)", "starting_structure": "a calculated one from the Materials Project"}, "values": {"electron_mass_mₑ": 4.2, "electron_masses_by_direction_mₑ": {"in the ab plane": 2.8, "along c": "over 50"}, "electron_density_of_states_mass_mₑ": 7.1, "effective_density_of_conduction_states_at_300_K_per_cm3": 4.8e+20, "distance_to_the_next_conduction_band_of_its_spin_eV": 0.06, "hole_mass_mₑ": 8.6, "hole_masses_by_direction_mₑ": {"in the ab plane": 5.9, "along c": "over 50"}, "hole_density_of_states_mass_mₑ": 12, "effective_density_of_valence_states_at_300_K_per_cm3": 1e+21, "distance_to_the_next_valence_band_of_its_spin_eV": 0.01}, "ground_state": {"method": "r²SCAN+U", "program": "dft", "energy_above_hull_meV_per_atom": 0, "magnetic_order": "antiferromagnetic"}, "notes_on_the_results": {"notes": ["Electrons: 2.78 mₑ in the ab plane and 450 along c, with a harmonic mean of 4.16. Their density-of-states mass, with all bands and valleys, is 7.14 mₑ. At the edge's own wavevector, the next band of its spin lies 0.14 eV higher. Among the states within 0.1 eV of the edge, that vertical distance falls to about 0.06 eV.", "Holes: 5.89 mₑ in the ab plane and 140 along c, with a harmonic mean of 8.64. Their density-of-states mass, with all bands and valleys, is 11.8 mₑ. At the edge's own wavevector, the next band of its spin lies 0.02 eV lower. Among the states within 0.1 eV of the edge, that vertical distance falls to about 0.01 eV.", "The magnetic cell is twice as large as the crystal's primitive cell. That folds the bands, so the next band can be the same one, brought from another wavevector."], "on_the_method": {"known_error": "We have no test on magnets or on bands as narrow as its electrons' and holes', whose masses depend strongly on the functional and the U, and whose real carriers often hop as small polarons."}}, "run_times": {"this_property": ["r²SCAN+U single point with band energies, 4 runs (24 atoms, 96 k-points, spin-polarised): from 50 s (bands at 76 k-points) to 2.3 min (bands at 320 k-points) on 16 vCPUs (AMD EPYC), summing to 6.6 min.", "BoltzTraP2, band interpolation and Boltzmann transport (24 atoms, 24 bands, 341 irreducible k-points): 9 s on 4 vCPUs (AMD EPYC).", "Together these used 1.8 vCPU-hours."]}}